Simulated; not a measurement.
{"series": "Knocking Hf, kicked with any ligands of its own, off fluorinated monoclinic HfO₂(001), with 7.6 bridging F per nm², along the normal, after a modification (O replaced by 2 F)", "what_changes": "the coverage, and with it the site", "about": "These values are gathered from the members' own records, and the series may have further members that aren't given here. A pair of members is compared in the methods that have both. The methods disagree on it if two put it in opposite orders, each by more than any stated margin, and it's otherwise too close to tell if one is within that margin. Signs are counted likewise. A percentage is null where the mean size is within the margin. Agreement between methods doesn't show that they're right.", "quantities": [{"quantity": "the least kick that takes it off, in eV", "methods_and_checks": ["Molecular dynamics in r²SCAN in VASP, on few k-points, with each threshold found to within 3%. Where surfaces are compared, each has one site, chosen for its few bonds to the host, and beside a foreign atom if any is. It needn't be the easiest site. A group's atoms all get the same velocity, and the threshold for a recoil of just one of them could be quite different. A sample was searched again in other functionals. Three thresholds in r²SCAN were checked against electron-beam damage. A threshold's largest part is the energy to free an atom, which was checked by 24 elements' cohesive energies, without zero-point or spin–orbit terms. In r²SCAN those are a mean of 0.36 eV (6%) off, and the differences between elements 0.51 eV (25%), of which 94% have the right sign. The three thresholds meet the marks that were set beforehand, and those differences miss theirs, of 20%. Neither check has a surface of this sort, so it's unchecked."], "members": [{"member": "none: Hf from atom 88, with 6 bonds to F and O", "note": "HfF₂O leaves. Its own record lists doubts.", "r²SCAN": 16.9}, {"member": "1 in the cell, or 0.9 per nm²: HfF from atom 90, with 6 bonds to F and O", "note": "HfF₄ leaves. Its own record lists doubts.", "r²SCAN": 15.8}, {"member": "6 in the cell, or 5.7 per nm²: HfF from atom 85, with 7 bonds to F and O", "note": "HfF₄ leaves. Its own record lists doubts.", "r²SCAN": 7.43}]}, {"quantity": "the frozen removal energy, in eV", "methods_and_checks": ["In VASP, on few k-points. The energy to take the kicked atoms far away with every atom frozen, theirs and the slab's, as single points on the r²SCAN structure. The slab and the free atoms are each neutral, and each the lowest that a few starting spins led to. The other methods start from r²SCAN's electronic states, and only rVV10 has long-range dispersion. Nothing relaxes, so it's more than a desorption energy. It can't be measured."], "members": [{"member": "none: Hf from atom 88, with 6 bonds to F and O", "note": "Its own record lists doubts.", "r²SCAN": 25.41, "r²SCAN+rVV10": 25.73, "PBEsol": 25.34, "RPBE": 22.88, "HSE06": 25.63}, {"member": "1 in the cell, or 0.9 per nm²: HfF from atom 90, with 6 bonds to F and O", "note": "Its own record lists doubts.", "r²SCAN": 20.93, "r²SCAN+rVV10": 21.31, "PBEsol": 20.34, "RPBE": 18.2, "HSE06": 21.03}, {"member": "6 in the cell, or 5.7 per nm²: HfF from atom 85, with 7 bonds to F and O", "note": "Its own record lists doubts.", "r²SCAN": 21.37, "r²SCAN+rVV10": 21.76, "PBEsol": 20.55, "RPBE": 18.4, "HSE06": 21.7}], "agreement": {"margin": 0.1, "all methods": {"on_each_member's_sign": {"agree": 3, "disagree": 0}, "on_each_pair's_order": {"agree": 3, "disagree": 0}}, "r²SCAN+rVV10 against r²SCAN": {"on_each_member's_sign": {"agree": 3, "disagree": 0}, "on_each_pair's_order": {"agree": 3, "disagree": 0}, "mean_difference": 0.363, "mean_absolute_difference_as_percent_of_the_mean_size": 1.6, "mean_absolute_difference_in_changes_between_members_as_percent_of_their_mean_size": 1.6}, "PBEsol against r²SCAN": {"on_each_member's_sign": {"agree": 3, "disagree": 0}, "on_each_pair's_order": {"agree": 3, "disagree": 0}, "mean_difference": -0.493, "mean_absolute_difference_as_percent_of_the_mean_size": 2.2, "mean_absolute_difference_in_changes_between_members_as_percent_of_their_mean_size": 16.7}, "RPBE against r²SCAN": {"on_each_member's_sign": {"agree": 3, "disagree": 0}, "on_each_pair's_order": {"agree": 3, "disagree": 0}, "mean_difference": -2.74, "mean_absolute_difference_as_percent_of_the_mean_size": 12.2, "mean_absolute_difference_in_changes_between_members_as_percent_of_their_mean_size": 9.8}, "HSE06 against r²SCAN": {"on_each_member's_sign": {"agree": 3, "disagree": 0}, "on_each_pair's_order": {"agree": 3, "disagree": 0}, "mean_difference": 0.217, "mean_absolute_difference_as_percent_of_the_mean_size": 1.0, "mean_absolute_difference_in_changes_between_members_as_percent_of_their_mean_size": 5.1}}}]}